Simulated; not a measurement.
{"formula": "NaI2", "space_group": "C2/c", "property": "Bader charges", "method": {"name": "r²SCAN+rVV10, with Bader's analysis of the density", "program": "our DFT code", "known_error": "In our tests on over 100 crystals, our DFT code's and VASP's mean charges of an element differed by 0.01 e in the median, and by about 0.3 e at most, in perchlorates, where our DFT code's match a calculation with all the electrons."}, "notes": ["A Bader charge is not an oxidation state: in a salt it's usually smaller, and in an alloy it also counts how the atoms share the space.", "Our own script averages the atoms' charges, and gives any maximum of the density on a bond between two like atoms of a non-metal or metalloid to those atoms.", "Electrons between the atoms, as in an electride, count as an atom's unless the density has a maximum there.", "The values leave out spin–orbit coupling."], "caution": "The crystal's structure or ground state is in some doubt; see the notes after the results.", "values": {"mean_charges_e": {"Na": 0.87, "I": -0.43}, "mean_basin_volumes_Å3": {"Na": 10.5, "I": 49.9}}, "structure": {"cell": {"a": 12.149, "b": 4.506, "c": 8.641, "beta": 111.35}, "sites": [["Na", "4e", 0, 0.1141, 0.25], ["I", "8f", 0.1294, 0.3759, 0.0101]], "relaxed_in": "r²SCAN+rVV10", "starting_structure": "a calculated one from the Alexandria database"}, "ground_state": {"method": "r²SCAN+rVV10", "program": "our DFT code", "energy_above_hull_meV_per_atom": 78, "magnetic_order": "none"}, "notes_on_the_results": {"notes": ["The remaining notes are on the crystal's structure and ground state.", "In our runs, under 1% of the halogen-rich crystals that began from a measured structure were metals without moments. So the real crystal may distort, split its valences or take moments, and have a gap, though HSE06 seldom opened one in such a metal's own structure."]}, "run_times": {"this_property": ["Our DFT code, r²SCAN+rVV10 single point with Bader charges (6 atoms, 450 k-points): 11 s on 16 vCPUs (Intel Xeon)."]}}